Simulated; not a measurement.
{"formula": "C7H5Cl6OSb", "space_group": "P2_1/m", "property": "Bader charges", "method": {"name": "r²SCAN+rVV10, with Bader's analysis of the density", "program": "our DFT code", "known_error": "In our tests on over 100 crystals, our DFT code's and VASP's mean charges of an element differed by 0.01 e in the median, and by about 0.3 e at most, in perchlorates, where our DFT code's match a calculation with all the electrons."}, "notes": ["Sites are numbered by element in the order of the structure's list, and are given only where an element's atoms differ by 0.05 e or more.", "A Bader charge is not an oxidation state: in a salt it's usually smaller, and in an alloy it also counts how the atoms share the space.", "Our own script averages the atoms' charges, and gives any maximum of the density on a bond between two like atoms of a non-metal or metalloid to those atoms.", "The values leave out spin–orbit coupling.", "The remaining notes are on the crystal's structure and ground state.", "In a crystal of molecules, the gap in r²SCAN+rVV10 was typically 35 to 45% narrower than by G₀W₀ in our tests."], "values": {"mean_charges_e": {"Sb": 2.45, "H": 0.1, "C": 0.13, "O": -1.22, "Cl": -0.44}, "charges_of_unlike_sites_e": {"C1": -0.02, "C2": 0.0, "C3": 1.05, "C4": 0.01, "C5": -0.04, "C6": -0.03, "C7": -0.02, "Cl1": -0.13, "Cl2": -0.5, "Cl3": -0.51, "Cl4": -0.5}, "mean_basin_volumes_Å3": {"Sb": 11.9, "H": 6.4, "C": 10.7, "O": 14.7, "Cl": 31.0}}, "structure": {"cell": {"a": 8.838, "b": 7.152, "c": 10.45, "beta": 102.6}, "sites": [["Sb", "2e", 0.1433, 0.25, 0.3201], ["H", "2e", 0.2085, 0.25, 0.9409], ["H", "2e", 0.24, 0.25, 0.7108], ["H", "2e", 0.5037, 0.25, 0.6662], ["H", "2e", 0.7043, 0.25, 0.0783], ["H", "2e", 0.7351, 0.25, 0.8488], ["C", "2e", 0.3226, 0.25, 0.9191], ["C", "2e", 0.3409, 0.25, 0.7913], ["C", "2e", 0.4248, 0.25, 0.1549], ["C", "2e", 0.4536, 0.25, 0.0234], ["C", "2e", 0.4897, 0.25, 0.7666], ["C", "2e", 0.6031, 0.25, -0.0018], ["C", "2e", 0.6202, 0.25, 0.8694], ["O", "2e", 0.2909, 0.25, 0.1722], ["Cl", "2e", 0.5818, 0.25, 0.2855], ["Cl", "2e", 0.9758, 0.25, 0.4638], ["Cl", "4f", 0.0085, 0.0191, 0.1783], ["Cl", "4f", 0.3094, 0.0181, 0.4329]], "relaxed_in": "r²SCAN+rVV10", "starting_structure": "a measured one from the Crystallography Open Database"}, "ground_state": {"method": "r²SCAN+rVV10", "program": "our DFT code", "energy_above_hull_meV_per_atom": 183, "magnetic_order": "none"}, "run_times": {"this_property": ["Our DFT code, r²SCAN+rVV10 single point with Bader charges (40 atoms, 60 k-points): 23 s on 16 vCPUs (Intel Xeon)."]}}